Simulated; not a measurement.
{"material": "amorphous Sr₀.₆Sm₀.₄O₁.₂ on GaN", "family": "amorphous insulators on GaN and silicon carbide", "design": {"channel": "GaN", "host": "Sr", "guest": "Sm", "share": 0.4, "nitrogen": 0}, "what": "one periodic stack of amorphous Sr₀.₆Sm₀.₄O₁.₂ and GaN(0001), with two interfaces", "formula": "Ga120Sm18Sr27H18N120O63", "method": "Quenched from the melt with the learned potential PET-MAD, and partly relaxed in r²SCAN (our DFT code) with the channel's inner planes held. The barriers use this stack's line-up, HSE06 edges for the channel, and dielectric-dependent PBE0 edges for the vibrating glass. The channel is two mirrored halves, whose backs are capped with hydrogen and face each other across a gap.", "check_against_measurements": {"summary": "Barriers for holes were compared with 18 photoemission values from three groups, mostly of simple oxides on GaN. A change of insulator within one group's values was 0.63 eV off, against 1.03 eV for predicting no change, but among the metal oxides alone it was hardly better than predicting no change. Barriers for electrons failed the same check (1.6 eV off, no better than no change), and oxynitrides, the interface's own dipole and the other properties are unchecked.", "properties": {"barrier for holes": {"bar": "missed, with an error in a change of 0.63 eV, where 0.5 was allowed and predicting no change gives 1.03", "least_change_taken_as_resolved": "0.65 eV"}}, "failed": {"barrier for electrons": "an error in a change of 1.63 eV, against a bar of 0.50 and 1.60 for predicting no change"}}, "known_limit": "Against 12 measured cases on GaN and SiC, ten of this method's conduction edges were within about 0.8 eV, as often high as low. MgO's was about 3 eV too low, and that of an oxide of Al and Ti 1.5 eV too high. So a change in the barrier for electrons between insulators was no better than predicting none. Where our DFT code holds a lanthanide's 4f shell in the core, it uses pslibrary's PAW files with an added f projector. That projector was set by agreement with VASP, so a repeat in VASP isn't wholly independent.", "caveats": ["The learned potential treated Sm as Y. DFT has Sm with its 4f shell in the core, so the edges leave out any 4f levels.", "By our own rule, a cell is partly crystallised if its cations' strongest Bragg peak is over half a perfect crystal's. Glassy ones have 0.15 to 0.4 of it, and some lie between.", "The hybrid's gaps of these glasses can miss those of real films by about 2 eV either way. Silica's is 9.9 eV against a measured 8.9 (Afanas'ev and Stesmans, 2000), and MgO's barriers on GaN are 2.3 eV for holes and 0.1 for electrons, against a measured 1.2 and 2.8 (Supardan and colleagues, 2019)."], "quench_ps": 13.8, "partly_crystallised": false, "strongest_bragg_peak_of_the_cations": 0.406, "barriers_ev": {"electrons": 1.352, "holes": 0.124}, "r2scan_gap_at_one_k_point_ev": 1.391, "largest_force_left_ev_angstrom": 0.11, "structure_from_learned_potential": {"lattice_angstrom": [[9.567, 5.524, 0.0], [-9.567, 5.524, 0.0], [0.0, 0.0, 49.07]], "sites_fractional": [["Ga", 0.0013, 0.5088, 0.5729], ["Ga", 0.1742, 0.8369, 0.5733], ["Ga", 0.9998, 0.992, 0.5726], ["Ga", 0.1606, 0.3295, 0.5734], ["Ga", 0.3433, 0.6656, 0.5735], ["Ga", 0.3334, 0.1722, 0.5719], ["Ga", 0.5027, 0.5037, 0.5642], ["Ga", 0.6665, 0.8403, 0.5639], ["Ga", 0.4968, 0.0052, 0.5756], ["Ga", 0.6701, 0.3354, 0.5648], ["Ga", 0.8227, 0.6651, 0.5733], ["Ga", 0.8379, 0.1721, 0.5747], ["N", 0.1762, 0.669, 0.5599], ["N", 0.3362, 0.0071, 0.5589], ["N", 0.1627, 0.1652, 0.5591], ["N", 0.3309, 0.4947, 0.5586], ["N", 0.4992, 0.8405, 0.5587], ["N", 0.5044, 0.3378, 0.5571], ["N", 0.6645, 0.6725, 0.5561], ["N", 0.8367, 0.0049, 0.5588], ["N", 0.6671, 0.166, 0.5598], ["N", 0.833, 0.5046, 0.5581], ["N", 0.9987, 0.8237, 0.5591], ["N", 0.9996, 0.3389, 0.5593], ["Ga", 0.1677, 0.6674, 0.5199], ["Ga", 0.3334, 0.0003, 0.5195], ["Ga", 0.1659, 0.1666, 0.5194], ["Ga", 0.3302, 0.4991, 0.5183], ["Ga", 0.4971, 0.8342, 0.5185], ["Ga", 0.4989, 0.3317, 0.5169], ["Ga", 0.6685, 0.6676, 0.5165], ["Ga", 0.8368, 0.0034, 0.5184], ["Ga", 0.6666, 0.1636, 0.519], ["Ga", 0.8357, 0.5025, 0.5182], ["Ga", 0.0008, 0.8322, 0.5196], ["Ga", 0.9999, 0.3344, 0.5197], ["N", 0.0, 0.5, 0.5058], ["N", 0.1667, 0.8333, 0.5058], ["N", 0.0, 0.0, 0.5058], ["N", 0.1667, 0.3333, 0.5058], ["N", 0.3333, 0.6667, 0.5058], ["N", 0.3333, 0.1667, 0.5058], ["N", 0.5, 0.5, 0.5058], ["N", 0.6667, 0.8333, 0.5058], ["N", 0.5, 0.0, 0.5058], ["N", 0.6667, 0.3333, 0.5058], ["N", 0.8333, 0.6667, 0.5058], ["N", 0.8333, 0.1667, 0.5058], ["Ga", 0.0, 0.5, 0.4659], ["Ga", 0.1667, 0.8333, 0.4659], ["Ga", 0.0, 0.0, 0.4659], ["Ga", 0.1667, 0.3333, 0.4659], ["Ga", 0.3333, 0.6667, 0.4659], ["Ga", 0.3333, 0.1667, 0.4659], ["Ga", 0.5, 0.5, 0.4659], ["Ga", 0.6667, 0.8333, 0.4659], ["Ga", 0.5, 0.0, 0.4659], ["Ga", 0.6667, 0.3333, 0.4659], ["Ga", 0.8333, 0.6667, 0.4659], ["Ga", 0.8333, 0.1667, 0.4659], ["N", 0.1667, 0.6667, 0.4529], ["N", 0.3333, 1.0, 0.4529], ["N", 0.1667, 0.1667, 0.4529], ["N", 0.3333, 0.5, 0.4529], ["N", 0.5, 0.8333, 0.4529], ["N", 0.5, 0.3333, 0.4529], ["N", 0.6667, 0.6667, 0.4529], ["N", 0.8333, 1.0, 0.4529], ["N", 0.6667, 0.1667, 0.4529], ["N", 0.8333, 0.5, 0.4529], ["N", 0.0, 0.8333, 0.4529], ["N", 1.0, 0.3333, 0.4529], ["Ga", 0.1667, 0.6667, 0.413], ["Ga", 0.3333, 1.0, 0.413], ["Ga", 0.1667, 0.1667, 0.413], ["Ga", 0.3333, 0.5, 0.413], ["Ga", 0.5, 0.8333, 0.413], ["Ga", 0.5, 0.3333, 0.413], ["Ga", 0.6667, 0.6667, 0.413], ["Ga", 0.8333, 1.0, 0.413], ["Ga", 0.6667, 0.1667, 0.413], ["Ga", 0.8333, 0.5, 0.413], ["Ga", 0.0, 0.8333, 0.413], ["Ga", 1.0, 0.3333, 0.413], ["N", 0.0, 0.5, 0.4], ["N", 0.1667, 0.8333, 0.4], ["N", 0.0, 0.0, 0.4], ["N", 0.1667, 0.3333, 0.4], ["N", 0.3333, 0.6667, 0.4], ["N", 0.3333, 0.1667, 0.4], ["N", 0.5, 0.5, 0.4], ["N", 0.6667, 0.8333, 0.4], ["N", 0.5, 0.0, 0.4], ["N", 0.6667, 0.3333, 0.4], ["N", 0.8333, 0.6667, 0.4], ["N", 0.8333, 0.1667, 0.4], ["Ga", 0.0, 0.5, 0.3601], ["Ga", 0.1667, 0.8333, 0.3601], ["Ga", 0.0, 0.0, 0.3601], ["Ga", 0.1667, 0.3333, 0.3601], ["Ga", 0.3333, 0.6667, 0.3601], ["Ga", 0.3333, 0.1667, 0.3601], ["Ga", 0.5, 0.5, 0.3601], ["Ga", 0.6667, 0.8333, 0.3601], ["Ga", 0.5, 0.0, 0.3601], ["Ga", 0.6667, 0.3333, 0.3601], ["Ga", 0.8333, 0.6667, 0.3601], ["Ga", 0.8333, 0.1667, 0.3601], ["N", 0.1667, 0.6667, 0.347], ["N", 0.3333, 1.0, 0.347], ["N", 0.1667, 0.1667, 0.347], ["N", 0.3333, 0.5, 0.347], ["N", 0.5, 0.8333, 0.347], ["N", 0.5, 0.3333, 0.347], ["N", 0.6667, 0.6667, 0.347], ["N", 0.8333, 1.0, 0.347], ["N", 0.6667, 0.1667, 0.347], ["N", 0.8333, 0.5, 0.347], ["N", 0.0, 0.8333, 0.347], ["N", 1.0, 0.3333, 0.347], ["H", 0.3333, 1.0, 0.3262], ["H", 0.1667, 0.1667, 0.3262], ["H", 0.3333, 0.5, 0.3262], ["H", 0.5, 0.8333, 0.3262], ["H", 0.6667, 0.6667, 0.3262], ["H", 0.6667, 0.1667, 0.3262], ["H", 0.8333, 0.5, 0.3262], ["H", 0.0, 0.8333, 0.3262], ["H", 1.0, 0.3333, 0.3262], ["Ga", 0.0031, 0.5065, 0.9989], ["Ga", 0.1672, 0.8307, 0.9973], ["Ga", 0.9976, 0.9896, 0.998], ["Ga", 0.1675, 0.3321, 0.0067], ["Ga", 0.3314, 0.6639, 0.9986], ["Ga", 0.3428, 0.1753, 0.998], ["Ga", 0.5024, 0.5057, 0.0007], ["Ga", 0.6676, 0.8385, 0.9981], ["Ga", 0.4988, 0.9982, 0.0091], ["Ga", 0.6713, 0.3301, 0.9983], ["Ga", 0.8175, 0.6494, 0.0009], ["Ga", 0.8405, 0.1693, 0.9986], ["N", 0.1699, 0.6691, 0.0128], ["N", 0.3313, 0.0021, 0.0126], ["N", 0.1676, 0.1626, 0.0117], ["N", 0.3322, 0.5004, 0.0141], ["N", 0.4974, 0.8296, 0.0134], ["N", 0.5074, 0.3381, 0.0128], ["N", 0.6646, 0.6736, 0.0139], ["N", 0.8371, 0.0015, 0.0121], ["N", 0.6703, 0.1636, 0.0134], ["N", 0.8335, 0.4918, 0.0139], ["N", 0.9958, 0.822, 0.0117], ["N", 0.0028, 0.3381, 0.0132], ["Ga", 0.167, 0.6671, 0.0523], ["Ga", 0.33, 0.9998, 0.0533], ["Ga", 0.1664, 0.164, 0.0529], ["Ga", 0.3347, 0.5017, 0.0538], ["Ga", 0.5001, 0.8301, 0.0536], ["Ga", 0.5017, 0.3342, 0.0524], ["Ga", 0.667, 0.6681, 0.053], ["Ga", 0.8338, 0.9999, 0.052], ["Ga", 0.6698, 0.1693, 0.0536], ["Ga", 0.8335, 0.499, 0.053], ["Ga", 0.9992, 0.8311, 0.0519], ["Ga", 0.9989, 0.3345, 0.0533], ["N", 0.0, 0.5, 0.066], ["N", 0.1667, 0.8333, 0.066], ["N", 0.0, 0.0, 0.066], ["N", 0.1667, 0.3333, 0.066], ["N", 0.3333, 0.6667, 0.066], ["N", 0.3333, 0.1667, 0.066], ["N", 0.5, 0.5, 0.066], ["N", 0.6667, 0.8333, 0.066], ["N", 0.5, 0.0, 0.066], ["N", 0.6667, 0.3333, 0.066], ["N", 0.8333, 0.6667, 0.066], ["N", 0.8333, 0.1667, 0.066], ["Ga", 0.0, 0.5, 0.1059], ["Ga", 0.1667, 0.8333, 0.1059], ["Ga", 0.0, 0.0, 0.1059], ["Ga", 0.1667, 0.3333, 0.1059], ["Ga", 0.3333, 0.6667, 0.1059], ["Ga", 0.3333, 0.1667, 0.1059], ["Ga", 0.5, 0.5, 0.1059], ["Ga", 0.6667, 0.8333, 0.1059], ["Ga", 0.5, 0.0, 0.1059], ["Ga", 0.6667, 0.3333, 0.1059], ["Ga", 0.8333, 0.6667, 0.1059], ["Ga", 0.8333, 0.1667, 0.1059], ["N", 0.1667, 0.6667, 0.1189], ["N", 0.3333, 1.0, 0.1189], ["N", 0.1667, 0.1667, 0.1189], ["N", 0.3333, 0.5, 0.1189], ["N", 0.5, 0.8333, 0.1189], ["N", 0.5, 0.3333, 0.1189], ["N", 0.6667, 0.6667, 0.1189], ["N", 0.8333, 1.0, 0.1189], ["N", 0.6667, 0.1667, 0.1189], ["N", 0.8333, 0.5, 0.1189], ["N", 0.0, 0.8333, 0.1189], ["N", 1.0, 0.3333, 0.1189], ["Ga", 0.1667, 0.6667, 0.1588], ["Ga", 0.3333, 1.0, 0.1588], ["Ga", 0.1667, 0.1667, 0.1588], ["Ga", 0.3333, 0.5, 0.1588], ["Ga", 0.5, 0.8333, 0.1588], ["Ga", 0.5, 0.3333, 0.1588], ["Ga", 0.6667, 0.6667, 0.1588], ["Ga", 0.8333, 1.0, 0.1588], ["Ga", 0.6667, 0.1667, 0.1588], ["Ga", 0.8333, 0.5, 0.1588], ["Ga", 0.0, 0.8333, 0.1588], ["Ga", 1.0, 0.3333, 0.1588], ["N", 0.0, 0.5, 0.1718], ["N", 0.1667, 0.8333, 0.1718], ["N", 0.0, 0.0, 0.1718], ["N", 0.1667, 0.3333, 0.1718], ["N", 0.3333, 0.6667, 0.1718], ["N", 0.3333, 0.1667, 0.1718], ["N", 0.5, 0.5, 0.1718], ["N", 0.6667, 0.8333, 0.1718], ["N", 0.5, 0.0, 0.1718], ["N", 0.6667, 0.3333, 0.1718], ["N", 0.8333, 0.6667, 0.1718], ["N", 0.8333, 0.1667, 0.1718], ["Ga", 0.0, 0.5, 0.2117], ["Ga", 0.1667, 0.8333, 0.2117], ["Ga", 0.0, 0.0, 0.2117], ["Ga", 0.1667, 0.3333, 0.2117], ["Ga", 0.3333, 0.6667, 0.2117], ["Ga", 0.3333, 0.1667, 0.2117], ["Ga", 0.5, 0.5, 0.2117], ["Ga", 0.6667, 0.8333, 0.2117], ["Ga", 0.5, 0.0, 0.2117], ["Ga", 0.6667, 0.3333, 0.2117], ["Ga", 0.8333, 0.6667, 0.2117], ["Ga", 0.8333, 0.1667, 0.2117], ["N", 0.1667, 0.6667, 0.2248], ["N", 0.3333, 1.0, 0.2248], ["N", 0.1667, 0.1667, 0.2248], ["N", 0.3333, 0.5, 0.2248], ["N", 0.5, 0.8333, 0.2248], ["N", 0.5, 0.3333, 0.2248], ["N", 0.6667, 0.6667, 0.2248], ["N", 0.8333, 1.0, 0.2248], ["N", 0.6667, 0.1667, 0.2248], ["N", 0.8333, 0.5, 0.2248], ["N", 0.0, 0.8333, 0.2248], ["N", 1.0, 0.3333, 0.2248], ["H", 0.3333, 1.0, 0.2455], ["H", 0.1667, 0.1667, 0.2455], ["H", 0.3333, 0.5, 0.2455], ["H", 0.5, 0.8333, 0.2455], ["H", 0.6667, 0.6667, 0.2455], ["H", 0.6667, 0.1667, 0.2455], ["H", 0.8333, 0.5, 0.2455], ["H", 0.0, 0.8333, 0.2455], ["H", 1.0, 0.3333, 0.2455], ["O", 0.8554, 0.6928, 0.7865], ["Sr", 0.9785, 0.753, 0.6304], ["O", 0.6499, 0.8602, 0.9614], ["O", 0.0135, 0.4824, 0.7304], ["O", 0.2758, 0.5197, 0.791], ["O", 0.2999, 0.4571, 0.7276], ["Sr", 0.5027, 0.5249, 0.7588], ["Sr", 0.736, 0.7747, 0.8192], ["Sm", 0.9684, 0.572, 0.876], ["O", 0.7479, 0.6381, 0.6072], ["Sr", 0.0697, 0.7893, 0.8154], ["Sr", 0.1077, 0.6727, 0.6964], ["Sm", 0.9775, 0.9092, 0.8752], ["O", 0.3755, 0.1969, 0.9616], ["O", 0.9743, 0.7607, 0.7268], ["O", 0.5593, 0.3674, 0.8598], ["O", 0.139, 0.6612, 0.8467], ["O", 0.2052, 0.589, 0.6591], ["O", 0.1073, 0.6623, 0.7776], ["O", 0.8508, 0.1801, 0.6112], ["O", 0.5455, 0.5344, 0.8067], ["Sm", 0.3824, 0.5372, 0.8293], ["O", 0.1559, 0.9919, 0.8485], ["Sr", 0.0037, 0.1089, 0.6404], ["O", 0.7416, 0.5719, 0.9675], ["Sr", 0.4484, 0.3135, 0.6968], ["O", 0.7855, 0.3636, 0.7816], ["Sr", 0.3113, 0.8956, 0.8714], ["Sm", 0.2169, 0.5726, 0.7518], ["Sr", 0.0397, 0.4598, 0.8123], ["Sm", 0.3294, 0.0741, 0.6389], ["O", 0.482, 0.4813, 0.9104], ["Sr", 0.4568, 0.9861, 0.6975], ["O", 0.8718, 0.202, 0.9625], ["O", 0.6049, 0.7398, 0.7305], ["O", 0.5683, 0.0327, 0.7699], ["O", 0.2334, 0.1803, 0.6633], ["Sm", 0.8978, 0.5639, 0.756], ["Sr", 0.3249, 0.2563, 0.8815], ["Sm", 0.6329, 0.8939, 0.8778], ["Sm", 0.6388, 0.2323, 0.8773], ["O", 0.4937, 0.0057, 0.6125], ["O", 0.5423, 0.5531, 0.6694], ["O", 0.4721, 0.509, 0.9647], ["O", 0.0068, 0.5341, 0.9617], ["O", 0.0446, 0.4817, 0.9073], ["O", 0.5714, 0.0288, 0.8546], ["Sr", 0.7456, 0.6778, 0.7027], ["Sr", 0.7324, 0.1053, 0.8109], ["O", 0.3112, 0.7649, 0.7254], ["O", 0.8402, 0.3706, 0.8524], ["Sm", 0.1856, 0.671, 0.9336], ["O", 0.1357, 0.9859, 0.7814], ["O", 0.207, 0.8541, 0.61], ["O", 0.3329, 0.6628, 0.9613], ["Sm", 0.8607, 0.3564, 0.9356], ["Sr", 0.6664, 0.7562, 0.639], ["Sm", 0.3432, 0.7867, 0.6353], ["Sr", 0.9679, 0.2585, 0.7124], ["O", 0.158, 0.3405, 0.6107], ["O", 0.4082, 0.6663, 0.6082], ["O", 0.5279, 0.8638, 0.6617], ["O", 0.1898, 0.838, 0.96], ["Sr", 0.9064, 0.7287, 0.939], ["O", 0.8528, 0.6808, 0.854], ["Sr", 0.4134, 0.6437, 0.6947], ["Sr", 0.3755, 0.4121, 0.6335], ["O", 0.5539, 0.6959, 0.8561], ["O", 0.7362, 0.784, 0.9071], ["O", 0.0845, 0.7833, 0.9022], ["O", 0.4172, 0.1311, 0.7302], ["Sr", 0.863, 0.0272, 0.9339], ["Sr", 0.7058, 0.4548, 0.8191], ["O", 0.9839, 0.5357, 0.609], ["O", 0.9802, 0.9503, 0.608], ["O", 0.996, 0.9617, 0.9615], ["Sm", 0.5098, 0.6773, 0.9361], ["O", 0.3685, 0.2279, 0.6068], ["Sr", 0.9845, 0.2432, 0.8689], ["O", 0.6699, 0.4548, 0.7329], ["Sm", 0.9422, 0.8915, 0.7608], ["O", 0.2308, 0.8832, 0.6674], ["O", 0.4347, 0.1181, 0.9029], ["Sm", 0.043, 0.4163, 0.6346], ["O", 0.5064, 0.1752, 0.6651], ["Sm", 0.6931, 0.9532, 0.7447], ["Sr", 0.0827, 0.9802, 0.6962], ["O", 0.7886, 0.9381, 0.7825], ["O", 0.665, 0.2843, 0.9615], ["Sm", 0.5582, 0.3954, 0.9438], ["O", 0.7096, 0.1327, 0.7193], ["O", 0.2378, 0.3487, 0.8487], ["O", 0.9327, 0.2625, 0.6651], ["O", 0.0688, 0.0944, 0.9008], ["Sm", 0.6339, 0.2321, 0.7472], ["Sr", 0.6828, 0.1263, 0.6474], ["Sr", 0.204, 0.0307, 0.9335], ["O", 0.7554, 0.4664, 0.9084], ["Sm", 0.6494, 0.5741, 0.8813], ["O", 0.4363, 0.8071, 0.9095], ["Sr", 0.3088, 0.9309, 0.7615], ["Sr", 0.5344, 0.0358, 0.9388], ["O", 0.8341, 0.9709, 0.8562], ["Sr", 0.1392, 0.1608, 0.8142], ["O", 0.7446, 0.1492, 0.907], ["O", 0.9207, 0.019, 0.7277], ["O", 0.8882, 0.8464, 0.6657], ["O", 0.9715, 0.2265, 0.8192]]}, "structure_after_r2scan": {"lattice_angstrom": [[9.567, 5.524, 0.0], [-9.567, 5.524, 0.0], [0.0, 0.0, 49.07]], "sites_fractional": [["Ga", 0.9986, 0.5096, 0.5729], ["Ga", 0.1725, 0.8365, 0.5727], ["Ga", 0.0095, 0.9972, 0.5738], ["Ga", 0.1593, 0.3299, 0.5731], ["Ga", 0.3428, 0.6645, 0.5733], ["Ga", 0.335, 0.1761, 0.5719], ["Ga", 0.5003, 0.5015, 0.5653], ["Ga", 0.6671, 0.8372, 0.5651], ["Ga", 0.4954, 0.0037, 0.5751], ["Ga", 0.6692, 0.3346, 0.5649], ["Ga", 0.8227, 0.6673, 0.5726], ["Ga", 0.8353, 0.17, 0.5748], ["N", 0.1749, 0.6681, 0.5597], ["N", 0.3349, 0.008, 0.5589], ["N", 0.1653, 0.1688, 0.5585], ["N", 0.33, 0.4946, 0.5584], ["N", 0.5003, 0.8392, 0.5588], ["N", 0.505, 0.3381, 0.5565], ["N", 0.6616, 0.6692, 0.5557], ["N", 0.8392, 0.0025, 0.5602], ["N", 0.6661, 0.1653, 0.5595], ["N", 0.8309, 0.5055, 0.558], ["N", 0.9984, 0.8264, 0.5591], ["N", 0.9968, 0.3387, 0.5594], ["Ga", 0.1678, 0.6672, 0.5199], ["Ga", 0.3333, 0.0008, 0.5196], ["Ga", 0.1661, 0.167, 0.5194], ["Ga", 0.3304, 0.4989, 0.5185], ["Ga", 0.4978, 0.8341, 0.5188], ["Ga", 0.4991, 0.3322, 0.517], ["Ga", 0.6677, 0.6671, 0.5167], ["Ga", 0.8372, 0.0029, 0.5193], ["Ga", 0.6664, 0.1638, 0.5191], ["Ga", 0.8353, 0.5025, 0.5183], ["Ga", 0.0005, 0.8328, 0.5197], ["Ga", 0.9996, 0.3344, 0.5199], ["N", 0.0, 0.5, 0.5058], ["N", 0.1667, 0.8333, 0.5058], ["N", 0.0, 0.0, 0.5058], ["N", 0.1667, 0.3333, 0.5058], ["N", 0.3333, 0.6667, 0.5058], ["N", 0.3333, 0.1667, 0.5058], ["N", 0.5, 0.5, 0.5058], ["N", 0.6667, 0.8333, 0.5058], ["N", 0.5, 0.0, 0.5058], ["N", 0.6667, 0.3333, 0.5058], ["N", 0.8333, 0.6667, 0.5058], ["N", 0.8333, 0.1667, 0.5058], ["Ga", 0.0, 0.5, 0.4659], ["Ga", 0.1667, 0.8333, 0.4659], ["Ga", 0.0, 0.0, 0.4659], ["Ga", 0.1667, 0.3333, 0.4659], ["Ga", 0.3333, 0.6667, 0.4659], ["Ga", 0.3333, 0.1667, 0.4659], ["Ga", 0.5, 0.5, 0.4659], ["Ga", 0.6667, 0.8333, 0.4659], ["Ga", 0.5, 0.0, 0.4659], ["Ga", 0.6667, 0.3333, 0.4659], ["Ga", 0.8333, 0.6667, 0.4659], ["Ga", 0.8333, 0.1667, 0.4659], ["N", 0.1667, 0.6667, 0.4529], ["N", 0.3333, 1.0, 0.4529], ["N", 0.1667, 0.1667, 0.4529], ["N", 0.3333, 0.5, 0.4529], ["N", 0.5, 0.8333, 0.4529], ["N", 0.5, 0.3333, 0.4529], ["N", 0.6667, 0.6667, 0.4529], ["N", 0.8333, 1.0, 0.4529], ["N", 0.6667, 0.1667, 0.4529], ["N", 0.8333, 0.5, 0.4529], ["N", 0.0, 0.8333, 0.4529], ["N", 1.0, 0.3333, 0.4529], ["Ga", 0.1667, 0.6667, 0.413], ["Ga", 0.3333, 1.0, 0.413], ["Ga", 0.1667, 0.1667, 0.413], ["Ga", 0.3333, 0.5, 0.413], ["Ga", 0.5, 0.8333, 0.413], ["Ga", 0.5, 0.3333, 0.413], ["Ga", 0.6667, 0.6667, 0.413], ["Ga", 0.8333, 1.0, 0.413], ["Ga", 0.6667, 0.1667, 0.413], ["Ga", 0.8333, 0.5, 0.413], ["Ga", 0.0, 0.8333, 0.413], ["Ga", 1.0, 0.3333, 0.413], ["N", 0.0, 0.5, 0.4], ["N", 0.1667, 0.8333, 0.4], ["N", 0.0, 0.0, 0.4], ["N", 0.1667, 0.3333, 0.4], ["N", 0.3333, 0.6667, 0.4], ["N", 0.3333, 0.1667, 0.4], ["N", 0.5, 0.5, 0.4], ["N", 0.6667, 0.8333, 0.4], ["N", 0.5, 0.0, 0.4], ["N", 0.6667, 0.3333, 0.4], ["N", 0.8333, 0.6667, 0.4], ["N", 0.8333, 0.1667, 0.4], ["Ga", 0.0, 0.5, 0.3601], ["Ga", 0.1667, 0.8333, 0.3601], ["Ga", 0.0, 0.0, 0.3601], ["Ga", 0.1667, 0.3333, 0.3601], ["Ga", 0.3333, 0.6667, 0.3601], ["Ga", 0.3333, 0.1667, 0.3601], ["Ga", 0.5, 0.5, 0.3601], ["Ga", 0.6667, 0.8333, 0.3601], ["Ga", 0.5, 0.0, 0.3601], ["Ga", 0.6667, 0.3333, 0.3601], ["Ga", 0.8333, 0.6667, 0.3601], ["Ga", 0.8333, 0.1667, 0.3601], ["N", 0.1667, 0.6667, 0.347], ["N", 0.3333, 1.0, 0.347], ["N", 0.1667, 0.1667, 0.347], ["N", 0.3333, 0.5, 0.347], ["N", 0.5, 0.8333, 0.347], ["N", 0.5, 0.3333, 0.347], ["N", 0.6667, 0.6667, 0.347], ["N", 0.8333, 1.0, 0.347], ["N", 0.6667, 0.1667, 0.347], ["N", 0.8333, 0.5, 0.347], ["N", 0.0, 0.8333, 0.347], ["N", 1.0, 0.3333, 0.347], ["H", 0.3333, 1.0, 0.3262], ["H", 0.1667, 0.1667, 0.3262], ["H", 0.3333, 0.5, 0.3262], ["H", 0.5, 0.8333, 0.3262], ["H", 0.6667, 0.6667, 0.3262], ["H", 0.6667, 0.1667, 0.3262], ["H", 0.8333, 0.5, 0.3262], ["H", 0.0, 0.8333, 0.3262], ["H", 1.0, 0.3333, 0.3262], ["Ga", 0.0019, 0.507, 0.9989], ["Ga", 0.1682, 0.8308, 0.9974], ["Ga", 0.9951, 0.9864, 0.9979], ["Ga", 0.1672, 0.3323, 0.006], ["Ga", 0.3301, 0.6624, 0.9997], ["Ga", 0.3403, 0.1716, 0.9989], ["Ga", 0.5008, 0.5026, 0.0005], ["Ga", 0.6663, 0.8384, 0.9986], ["Ga", 0.4993, 0.9984, 0.0093], ["Ga", 0.6699, 0.3282, 0.9987], ["Ga", 0.8152, 0.6478, 0.0004], ["Ga", 0.8414, 0.1685, 0.9992], ["N", 0.1687, 0.6686, 0.0131], ["N", 0.3314, 0.0006, 0.0133], ["N", 0.1654, 0.1614, 0.0117], ["N", 0.3319, 0.4991, 0.0146], ["N", 0.4967, 0.8293, 0.0139], ["N", 0.5061, 0.3359, 0.013], ["N", 0.6627, 0.6719, 0.0138], ["N", 0.8368, 0.0, 0.0126], ["N", 0.6713, 0.163, 0.0138], ["N", 0.8319, 0.4913, 0.014], ["N", 0.9951, 0.8199, 0.0118], ["N", 0.0033, 0.3391, 0.0134], ["Ga", 0.1665, 0.6671, 0.0523], ["Ga", 0.3299, 0.9995, 0.0534], ["Ga", 0.166, 0.1641, 0.0526], ["Ga", 0.3344, 0.5012, 0.0537], ["Ga", 0.4999, 0.8301, 0.0536], ["Ga", 0.5016, 0.3341, 0.0523], ["Ga", 0.6666, 0.6678, 0.0528], ["Ga", 0.8339, 0.9997, 0.0521], ["Ga", 0.67, 0.1693, 0.0536], ["Ga", 0.8334, 0.4991, 0.0528], ["Ga", 0.9989, 0.8306, 0.0516], ["Ga", 0.9993, 0.335, 0.0531], ["N", 0.0, 0.5, 0.066], ["N", 0.1667, 0.8333, 0.066], ["N", 0.0, 0.0, 0.066], ["N", 0.1667, 0.3333, 0.066], ["N", 0.3333, 0.6667, 0.066], ["N", 0.3333, 0.1667, 0.066], ["N", 0.5, 0.5, 0.066], ["N", 0.6667, 0.8333, 0.066], ["N", 0.5, 0.0, 0.066], ["N", 0.6667, 0.3333, 0.066], ["N", 0.8333, 0.6667, 0.066], ["N", 0.8333, 0.1667, 0.066], ["Ga", 0.0, 0.5, 0.1059], ["Ga", 0.1667, 0.8333, 0.1059], ["Ga", 0.0, 0.0, 0.1059], ["Ga", 0.1667, 0.3333, 0.1059], ["Ga", 0.3333, 0.6667, 0.1059], ["Ga", 0.3333, 0.1667, 0.1059], ["Ga", 0.5, 0.5, 0.1059], ["Ga", 0.6667, 0.8333, 0.1059], ["Ga", 0.5, 0.0, 0.1059], ["Ga", 0.6667, 0.3333, 0.1059], ["Ga", 0.8333, 0.6667, 0.1059], ["Ga", 0.8333, 0.1667, 0.1059], ["N", 0.1667, 0.6667, 0.1189], ["N", 0.3333, 1.0, 0.1189], ["N", 0.1667, 0.1667, 0.1189], ["N", 0.3333, 0.5, 0.1189], ["N", 0.5, 0.8333, 0.1189], ["N", 0.5, 0.3333, 0.1189], ["N", 0.6667, 0.6667, 0.1189], ["N", 0.8333, 1.0, 0.1189], ["N", 0.6667, 0.1667, 0.1189], ["N", 0.8333, 0.5, 0.1189], ["N", 0.0, 0.8333, 0.1189], ["N", 1.0, 0.3333, 0.1189], ["Ga", 0.1667, 0.6667, 0.1588], ["Ga", 0.3333, 1.0, 0.1588], ["Ga", 0.1667, 0.1667, 0.1588], ["Ga", 0.3333, 0.5, 0.1588], ["Ga", 0.5, 0.8333, 0.1588], ["Ga", 0.5, 0.3333, 0.1588], ["Ga", 0.6667, 0.6667, 0.1588], ["Ga", 0.8333, 1.0, 0.1588], ["Ga", 0.6667, 0.1667, 0.1588], ["Ga", 0.8333, 0.5, 0.1588], ["Ga", 0.0, 0.8333, 0.1588], ["Ga", 1.0, 0.3333, 0.1588], ["N", 0.0, 0.5, 0.1718], ["N", 0.1667, 0.8333, 0.1718], ["N", 0.0, 0.0, 0.1718], ["N", 0.1667, 0.3333, 0.1718], ["N", 0.3333, 0.6667, 0.1718], ["N", 0.3333, 0.1667, 0.1718], ["N", 0.5, 0.5, 0.1718], ["N", 0.6667, 0.8333, 0.1718], ["N", 0.5, 0.0, 0.1718], ["N", 0.6667, 0.3333, 0.1718], ["N", 0.8333, 0.6667, 0.1718], ["N", 0.8333, 0.1667, 0.1718], ["Ga", 0.0, 0.5, 0.2117], ["Ga", 0.1667, 0.8333, 0.2117], ["Ga", 0.0, 0.0, 0.2117], ["Ga", 0.1667, 0.3333, 0.2117], ["Ga", 0.3333, 0.6667, 0.2117], ["Ga", 0.3333, 0.1667, 0.2117], ["Ga", 0.5, 0.5, 0.2117], ["Ga", 0.6667, 0.8333, 0.2117], ["Ga", 0.5, 0.0, 0.2117], ["Ga", 0.6667, 0.3333, 0.2117], ["Ga", 0.8333, 0.6667, 0.2117], ["Ga", 0.8333, 0.1667, 0.2117], ["N", 0.1667, 0.6667, 0.2248], ["N", 0.3333, 1.0, 0.2248], ["N", 0.1667, 0.1667, 0.2248], ["N", 0.3333, 0.5, 0.2248], ["N", 0.5, 0.8333, 0.2248], ["N", 0.5, 0.3333, 0.2248], ["N", 0.6667, 0.6667, 0.2248], ["N", 0.8333, 1.0, 0.2248], ["N", 0.6667, 0.1667, 0.2248], ["N", 0.8333, 0.5, 0.2248], ["N", 0.0, 0.8333, 0.2248], ["N", 1.0, 0.3333, 0.2248], ["H", 0.3333, 1.0, 0.2455], ["H", 0.1667, 0.1667, 0.2455], ["H", 0.3333, 0.5, 0.2455], ["H", 0.5, 0.8333, 0.2455], ["H", 0.6667, 0.6667, 0.2455], ["H", 0.6667, 0.1667, 0.2455], ["H", 0.8333, 0.5, 0.2455], ["H", 0.0, 0.8333, 0.2455], ["H", 1.0, 0.3333, 0.2455], ["O", 0.8409, 0.6888, 0.7875], ["Sr", 0.9756, 0.7567, 0.6311], ["O", 0.6472, 0.8612, 0.9623], ["O", 0.9975, 0.4709, 0.7298], ["O", 0.2394, 0.4717, 0.7905], ["O", 0.2959, 0.4433, 0.7264], ["Sr", 0.4889, 0.5161, 0.7601], ["Sr", 0.721, 0.7745, 0.8199], ["Sm", 0.9689, 0.5681, 0.8742], ["O", 0.7581, 0.6705, 0.6063], ["Sr", 0.0641, 0.7906, 0.8154], ["Sr", 0.0934, 0.664, 0.6964], ["Sm", 0.973, 0.9069, 0.8749], ["O", 0.3685, 0.1805, 0.9627], ["O", 0.9603, 0.7572, 0.7261], ["O", 0.5458, 0.3598, 0.8581], ["O", 0.1502, 0.655, 0.8443], ["O", 0.1948, 0.579, 0.6602], ["O", 0.0977, 0.6581, 0.7776], ["O", 0.8362, 0.1716, 0.6113], ["O", 0.5241, 0.5422, 0.8086], ["Sm", 0.3508, 0.5525, 0.8313], ["O", 0.1643, 0.9916, 0.8499], ["Sr", 0.975, 0.094, 0.6414], ["O", 0.7321, 0.5678, 0.9675], ["Sr", 0.4142, 0.3075, 0.6982], ["O", 0.7671, 0.3553, 0.7827], ["Sr", 0.3058, 0.8981, 0.8706], ["Sm", 0.2021, 0.5554, 0.7515], ["Sr", 0.0082, 0.4424, 0.8103], ["Sm", 0.2979, 0.0687, 0.6369], ["O", 0.4672, 0.4707, 0.9094], ["Sr", 0.4312, 0.9831, 0.6968], ["O", 0.8845, 0.2004, 0.9636], ["O", 0.5849, 0.7203, 0.7307], ["O", 0.5369, 0.0203, 0.7705], ["O", 0.207, 0.1787, 0.6634], ["Sm", 0.8811, 0.5589, 0.7557], ["Sr", 0.3113, 0.2475, 0.8791], ["Sm", 0.6269, 0.9022, 0.8796], ["Sm", 0.6326, 0.2338, 0.8773], ["O", 0.4876, 0.0015, 0.6117], ["O", 0.5289, 0.5505, 0.6693], ["O", 0.4563, 0.4909, 0.965], ["O", 0.0009, 0.536, 0.9621], ["O", 0.0435, 0.4759, 0.9064], ["O", 0.5573, 0.0255, 0.8539], ["Sr", 0.7275, 0.6678, 0.7025], ["Sr", 0.7133, 0.0989, 0.8104], ["O", 0.2995, 0.758, 0.7248], ["O", 0.8349, 0.3649, 0.8504], ["Sm", 0.1889, 0.6729, 0.9325], ["O", 0.122, 0.9873, 0.7827], ["O", 0.1991, 0.845, 0.6091], ["O", 0.3287, 0.656, 0.9629], ["Sm", 0.86, 0.3479, 0.9354], ["Sr", 0.6462, 0.7493, 0.6397], ["Sm", 0.3305, 0.7797, 0.6353], ["Sr", 0.934, 0.2423, 0.712], ["O", 0.1465, 0.3351, 0.61], ["O", 0.4048, 0.6593, 0.6081], ["O", 0.5156, 0.8639, 0.6629], ["O", 0.2007, 0.8451, 0.9605], ["Sr", 0.8968, 0.7155, 0.9378], ["O", 0.85, 0.677, 0.8517], ["Sr", 0.4, 0.6379, 0.695], ["Sr", 0.3557, 0.407, 0.6351], ["O", 0.5434, 0.6971, 0.8578], ["O", 0.7377, 0.7782, 0.9082], ["O", 0.0819, 0.782, 0.9017], ["O", 0.3853, 0.1212, 0.7299], ["Sr", 0.8582, 0.0207, 0.9343], ["Sr", 0.6889, 0.4576, 0.8183], ["O", 0.9704, 0.5356, 0.6086], ["O", 0.0431, 0.9862, 0.6093], ["O", 0.9882, 0.95, 0.9617], ["Sm", 0.5057, 0.6699, 0.9365], ["O", 0.3781, 0.247, 0.6059], ["Sr", 0.9761, 0.2328, 0.8668], ["O", 0.6475, 0.4515, 0.7335], ["Sm", 0.9234, 0.8912, 0.7615], ["O", 0.2008, 0.872, 0.6672], ["O", 0.4291, 0.1249, 0.9049], ["Sm", 0.0254, 0.407, 0.6345], ["O", 0.478, 0.1683, 0.6649], ["Sm", 0.6594, 0.9375, 0.7439], ["Sr", 0.0614, 0.9731, 0.6963], ["O", 0.7579, 0.9275, 0.7825], ["O", 0.6622, 0.2745, 0.9627], ["Sm", 0.5446, 0.3771, 0.9424], ["O", 0.6806, 0.1252, 0.7183], ["O", 0.2209, 0.35, 0.8489], ["O", 0.9041, 0.2522, 0.6655], ["O", 0.0638, 0.0969, 0.901], ["Sm", 0.6068, 0.2252, 0.7475], ["Sr", 0.6604, 0.1251, 0.6476], ["Sr", 0.1954, 0.0275, 0.9335], ["O", 0.7491, 0.4561, 0.9074], ["Sm", 0.6375, 0.5723, 0.8797], ["O", 0.4228, 0.8059, 0.9112], ["Sr", 0.283, 0.9174, 0.7609], ["Sr", 0.5156, 0.027, 0.9401], ["O", 0.8254, 0.9704, 0.856], ["Sr", 0.1523, 0.2019, 0.8077], ["O", 0.7311, 0.1309, 0.9075], ["O", 0.8946, 0.0106, 0.7265], ["O", 0.8703, 0.8471, 0.6642], ["O", 0.9565, 0.2145, 0.8164]]}, "definitions": "The barrier for holes is the channel's valence edge less the insulator's, and that for electrons is the insulator's conduction edge less the channel's. By our own rule, the glass's valence edge passes over one filled level for every 20 anions, which in oxides usually puts it 0.2 to 0.7 eV under the highest, and with nitrogen can put it further. Its conduction edge passes over up to as many empty levels that are spread over fewer than ten atoms.", "run_times": ["r²SCAN and HSE06 on the channel's crystal in our DFT code (4 atoms): 11 s on 16 vCPUs (Intel Xeon).", "melt, quench and vibrations of the glass with PET-MAD, 6 runs (99 atoms): 731 to 2,179 s each on 4 vCPUs (AMD EPYC, Intel Xeon).", "r²SCAN relaxation of the glass in our DFT code, 6 runs (99 atoms): 181 to 901 s each on 16 vCPUs (Intel Xeon).", "levels of the glass in our DFT code, once with HSE06 and twice with dielectric-dependent PBE0, 6 runs (99 atoms): 535 to 1,713 s each on 16 vCPUs (Intel Xeon).", "melt and quench of the insulator on the channel with PET-MAD, 10 runs (276 atoms): 466 to 3,354 s each on 16 vCPUs (AMD EPYC, Intel Xeon).", "r²SCAN relaxation of the stack in our DFT code, 10 runs (366 atoms): 627 to 1,033 s each on 16 vCPUs (Intel Xeon)."]}